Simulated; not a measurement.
{"formula": "Nb3CoC", "space_group": "Cmcm", "property": "orbital make-up of the electronic states", "method": {"name": "r²SCAN, with Löwdin's projections of the states", "program": "our DFT code", "known_error": "In our tests on 61 crystals, our DFT code and VASP agreed within 0.05 eV on a centre and 1 point on a share nine times in ten, but another choice of orbitals often changes a share by 10 to 60% of itself, and typically moves a centre by 0.1 eV, or by 0.3 for an early metal's d and 0.7 for a metal's p."}, "notes": ["Our DFT code projects the states on free atoms' orbitals, made orthogonal by Löwdin's method, and our own script averages over energy, so counts and shares are approximate.", "A shell's centre is the mean energy of the middle 80% of its filled states, over all its element's atoms, and its marks are the means around their 10% and 90% points. Its count includes its share of the bonds, so a formally empty shell has one too.", "Energies are from the Fermi level, and states are counted down to −12 eV, or −17 for Nb 4d and C 2p. A shell may have gaps between its marks, so its centre is a mean and needn't be a level. Weight in a distant band can pull a mark far out, and the centre too.", "Densities of states are of both spins, and are converged to about 5%, except beside narrow peaks and in dips. Those at the Fermi level are averaged over about 0.1 eV, so beside a steep edge they take in its tail.", "The rest of the states lies in shells that aren't named, such as most elements' outer s, or in no orbital, as between the atoms. Most metals' empty p shells aren't projected on, so their neighbours' counts and shares take in part of that weight.", "The remaining notes are on the crystal's structure and ground state.", "r²SCAN puts the magnetic metals Cr, Fe and Co too low in energy beside many of their compounds, so one that has been made can seem unstable, most of all where that element is among its competing phases.", "r²SCAN can give a metal moments that are too large, or that the real one lacks, and can choose the wrong order."], "structure": {"cell": {"a": 3.158, "b": 10.682, "c": 8.435}, "sites": [["Nb", "4c", 0, 0.0596, 0.25], ["Nb", "8f", 0, 0.3662, 0.0568], ["Co", "4c", 0, 0.7459, 0.25], ["C", "4a", 0, 0, 0]], "relaxed_in": "r²SCAN", "starting_structure": "a calculated one from the Alexandria database"}, "values": {"filled_shells": {"Nb 4d": {"electrons_per_atom": 4.1, "centre_eV": -2.67, "lower_mark_eV": -5.8, "upper_mark_eV": -0.6}, "Co 3d": {"electrons_per_atom": 7.7, "centre_eV": -2.48, "lower_mark_eV": -3.8, "upper_mark_eV": -0.9}, "C 2p": {"electrons_per_atom": 3.2, "centre_eV": -4.26, "lower_mark_eV": -5.7, "upper_mark_eV": -2.0}}, "states_at_the_fermi_level_per_eV_per_atom": 0.65, "mean_states_per_eV_per_atom_in_ranges_from_the_fermi_level": {"−1.5 to 0 eV": 0.77, "−0.3 to 0 eV": 0.65, "0 to 0.3 eV": 0.59, "0 to 1.5 eV": 0.7}, "shares_at_the_fermi_level_percent": {"Nb 4d": 70, "Co 3d": 20, "C 2p": 2, "the rest": 8}, "states_at_the_fermi_level_per_eV_per_atom_of_its_element": {"Nb 4d": 0.76, "Co 3d": 0.64, "C 2p": 0.06}}, "ground_state": {"method": "r²SCAN", "program": "our DFT code", "energy_above_hull_meV_per_atom": 49, "magnetic_order": "antiferromagnetic"}, "notes_on_the_results": {"notes": ["Within 1.5 eV of the Fermi level the density of states, per eV and atom and averaged over about 0.1 eV, is highest (1.14) at the lower end of that range. Within 1.5 eV of the Fermi level it is lowest (0.56) at +0.85 eV."]}, "run_times": {"this_property": ["Our DFT code, r²SCAN single point with density of states (20 atoms, 220 k-points, 1,008-point k-mesh for the density of states, spin-polarised): 95 s on 16 vCPUs (AMD EPYC)."]}}